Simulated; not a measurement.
{"formula": "CsCa(NO2)3", "space_group": "R3", "property": "band gap", "method": {"name": "HSE06, without phonons or spin–orbit coupling, but for the values that name the coupling", "program": "dft"}, "notes": ["The nitrite ion also absorbs light near 3.5 eV, by an excitation within the ion, which a band gap leaves out (in water at 354 nm: Holliman et al., 2017, Sci. Rep. 7, 11105).", "HSE06's band edges were sought on its k-mesh, at points where the ground state's bands lie at or near their edges, and where its own levels pointed to a narrower gap. So a place that symmetry doesn't fix is usually taken from those bands, and is only rough.", "Coordinates of k are in the reciprocal axes of the conventional cell."], "structure": {"cell": {"a": 7.803, "c": 9.616}, "sites": [["Cs", "3a", 0, 0, 0], ["Ca", "3a", 0, 0, 0.4661], ["N", "9b", 0.1744, 0.7939, 0.3122], ["O", "9b", 0.0088, 0.7756, 0.2835], ["O", "9b", 0.104, 0.3608, 0.4178]], "relaxed_in": "r²SCAN", "starting_structure": "a calculated one from the Materials Project"}, "values": {"band_gap_eV": 4.65, "gap_type": "indirect", "valence_top_at": "near k = (0, 0, 0.9)", "conduction_bottom_at": "zone-boundary point k = (0.5, 0, 0.5)", "least_direct_gap_eV": 4.72, "least_direct_gap_at": "zone-boundary point k = (0.5, 0, 0.5)", "band_gap_with_spin_orbit_eV": 4.65}, "ground_state": {"method": "r²SCAN", "program": "dft", "energy_above_hull_meV_per_atom": 108, "band_gap_eV": 3.11, "magnetic_order": "none"}, "notes_on_the_results": {"notes": ["Spin–orbit coupling doesn't change the gap in r²SCAN on this structure, and so is taken not to change HSE06's."], "on_the_method": {"known_error": "In our tests on crystals other than halides to which it gave 4 to 6 eV, HSE06 missed 14 measured band gaps by 0.4 eV on average, nearly always too narrow, and 28 edges of absorption by as much, either way."}}, "run_times": {"this_property": ["HSE06 single point with band energies (11 atoms, 32 k-points, bands at 1 k-point): 14 s on 16 vCPUs (Intel Xeon).", "r²SCAN+SOC single point with band energies (11 atoms, 54 k-points, with a search for the band edges over many further k-points): 18 s on 16 vCPUs (AMD EPYC).", "Together these used 8.5 vCPU-minutes.", "Of these, the runs added for a study of the band edges with spin–orbit coupling (methods run: r²SCAN+SOC) used 4.8 vCPU-minutes.", "A calculation may also rest on runs that weren't added for it."]}}